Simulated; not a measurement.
{"formula": "Cs2Au3Tl", "space_group": "Pmma", "property": "plasma frequency and Fermi velocity", "method": {"name": "r²SCAN", "program": "The DFT code and BoltzTraP2 26.3.1", "known_error": "In our tests on 28 metals, its plasma frequencies missed the measured ones by 13% in the median and were mostly too high, most of all in the magnets Fe and FeSn, at 1.7 and 2.6 times the measured."}, "notes": ["BoltzTraP2 interpolated the bands from 1653 irreducible k-points. The sums over the Fermi surface are at 300 K, without spin–orbit coupling. The plasma frequency is Drude's, unscreened. All electrons are taken to have one mean free path λ, which isn't calculated. Correlations that make electrons heavier are left out."], "caution": "Some of these results are doubtful; see the notes after them.", "structure": {"cell": {"a": 5.907, "b": 6.972, "c": 9.245}, "sites": [["Cs", "2e", 0.25, 0, 0.3709], ["Cs", "2f", 0.25, 0.5, 0.1338], ["Au", "2a", 0, 0, 0], ["Au", "4k", 0.25, 0.2063, 0.7888], ["Tl", "2f", 0.25, 0.5, 0.5804]], "relaxed_in": "r²SCAN", "starting_structure": "a calculated one, made by putting other elements into a structure from the Materials Project or the Crystallography Open Database and relaxing it with the learned potential PET-OMat"}, "values": {"plasma_frequency_eV": 1.19, "rms_fermi_velocity_1e5_m_per_s": 5.62, "resistivity_times_mean_free_path_1e-16_ohm_m2": 211, "lowest_plasma_frequency_eV": 0.77, "highest_plasma_frequency_eV": 1.63, "resistivity_times_mean_free_path_along_best_axis_1e-16_ohm_m2": 124, "resistivity_times_mean_free_path_along_worst_axis_1e-16_ohm_m2": 394}, "ground_state": {"method": "r²SCAN", "program": "dft", "energy_above_hull_meV_per_atom": 0, "magnetic_order": "none"}, "notes_on_the_results": {"notes": ["The plasma frequency is 1.63 eV along a, 0.98 along c and 0.77 along b, with a root mean square of 1.19. On their own k-mesh, these sums have 0.054 states per eV and atom at the Fermi level.", "The resistivity times λ is 124 × 10⁻¹⁶ Ω m² along a, 277 along c and 394 along b, with a harmonic mean of 211.", "In this method it has few carriers, whose number rests on a slight overlap of the bands, so these figures are only rough."]}, "run_times": {"this_property": ["r²SCAN single point with band energies, 10 runs (12 atoms, 120 k-points): from 11 s (bands at 45 k-points) to 68 s (bands at 240 k-points) on 16 vCPUs, summing to 6.8 min.", "BoltzTraP2, band interpolation and Boltzmann transport, 5 runs (12 atoms, 4 bands): from 2 s (45 irreducible k-points) to 13 s (1,653 irreducible k-points) on 4 vCPUs (AMD EPYC), summing to 24 s.", "Together these used 1.8 vCPU-hours."]}}